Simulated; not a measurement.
{"formula": "Be2GeSiAs4", "space_group": "I-4", "property": "point defect", "of": {"defect": "As vacancy"}, "method": {"name": "DD-RSH-CAM supercell at one k-point, with the atoms held where r²SCAN left them after a search in PBEsol, and corrected for its size", "program": "VASP 6.6.1, with our DFT code for the band gap and the permittivities, our DFT code for the step to the valence-band top, and pydefect 0.10.1 for the correction", "known_error": "Seven anion vacancies' levels were 0.2 eV from measured ones on average. Any check of this hybrid's levels against measurement, here or in the notes, used r²SCAN's step from the supercell's highest filled level to the valence-band top. None was repeated with the hybrid's own step, which is used here. That step is calculated in our DFT code, and is taken to be the same in VASP."}, "notes": ["Charges from +3 to −1 were calculated, in a supercell of 48 atoms whose images lie 10.0 Å apart. There, at one mean-value k-point, away from Γ, VASP relaxed twelve defect structures with PBEsol, and then, with r²SCAN, the best at each charge that the defect held. A relaxation stops, often at its first step in the second functional, once it is predicted to gain under 4 meV more in the first or 8 meV in the second, and that gain is counted. One that runs out of steps may have up to 50 meV left. The size correction (after Kumagai and Oba) uses a static permittivity of 11.3 to 11.6 by axis."], "structure": {"cell": {"a": 5.367, "c": 10.745}, "sites": [["Be", "2a", 0, 0, 0], ["Be", "2c", 0, 0.5, 0.25], ["Ge", "2b", 0, 0, 0.5], ["Si", "2d", 0, 0.5, 0.75], ["As", "8g", 0.2274, 0.2441, 0.1273]], "relaxed_in": "r²SCAN", "starting_structure": "a calculated one from the Open Quantum Materials Database"}, "values": {"host_band_gap_eV": 1.29, "stable_charges": [1, 0, -1], "transition_levels": [{"charges": "+1/0", "above_valence_band_eV": 0.36, "below_conduction_band_eV": 0.92}, {"charges": "0/-1", "above_valence_band_eV": 0.92, "below_conduction_band_eV": 0.37}]}, "ground_state": {"method": "r²SCAN", "program": "our DFT code", "energy_above_hull_meV_per_atom": 0, "magnetic_order": "none"}, "notes_on_the_results": {"notes": ["VASP then ran DD-RSH-CAM on three of the defect's structures and on the perfect cell, with the atoms held. Those are the states that were stable in r²SCAN or might become so, and the hybrid hasn't tested any other charge. The valence-band top is the perfect cell's highest level, moved by DD-RSH-CAM's own step from its k-point to the true top, and the gap of 1.3 eV is DD-RSH-CAM's by our DFT code. The step from the perfect cell's highest filled level to the valence-band top is 0.62 eV, by two DD-RSH-CAM runs in our DFT code on r²SCAN's structures: the perfect supercell at its one k-point, and the crystal's own cell on a k-mesh. Having only one k-point shifts that level, usually downwards through the exact exchange, and counting the step from it cancels that error. DD-RSH-CAM's share of exact exchange falls from 100% at short range to 10% at long range, which is the inverse of the crystal's electronic permittivity, and is half way between at 0.4 Å.", "As the Fermi level rises through the gap, the defect's charge goes from +1 to 0, then −1. (+1/0) lies 0.36 eV above the valence-band top and 0.92 eV below the conduction-band bottom. (0/−1) lies 0.92 eV above the valence-band top and 0.37 eV below the conduction-band bottom.", "Counting from the valence-band top, the study from r²SCAN's energies, in HSE06's gap of 1.3 eV, has (+1/0) at 0.30 eV; (0/−1) at 0.89 eV. That puts (+1/0) 0.95 eV and (0/−1) 0.37 eV below HSE06's conduction-band bottom.", "At a charge of +1, its 2 nearest Be (at first 2.26 Å away) move about 0.4 Å outwards, its nearest Si (at first 2.37 Å away) moves about 0.1 Å inwards, and its nearest Ge (at first 2.43 Å away) moves about 0.3 Å inwards. At a charge of 0, with one unpaired electron and 50% of the atoms' spin on one Si and one Ge, its 2 nearest Be (at first 2.26 Å away) move about 0.35 Å outwards, its nearest Si (at first 2.37 Å away) moves about 0.15 Å inwards, and its nearest Ge (at first 2.43 Å away) moves about 0.4 Å inwards. At a charge of −1, its 2 nearest Be (at first 2.26 Å away) move about 0.25 Å outwards, its nearest Si (at first 2.37 Å away) moves about 0.3 Å inwards, and its nearest Ge (at first 2.43 Å away) moves about 0.4 Å inwards.", "The remaining notes are on the crystal's structure and ground state.", "At its size, the gap in r²SCAN is typically 20 to 40% too narrow, by our tests, and can be under half the real one."]}, "run_times": {"this_property": ["Our DFT code, r²SCAN DFPT permittivity and Born charges with their ground state (8 atoms, 128 k-points, 432-point k-mesh for the density and further k-points of its own for the field's response): 68 s on 16 vCPUs (AMD EPYC).", "Our DFT code, RPA@r²SCAN dielectric matrix at one q-point with its ground state (8 atoms, 4 k-points, 646 empty bands, 150 eV screening cutoff): 13 s on 16 vCPUs (AMD EPYC).", "Our DFT code, DD-RSH-CAM single point (8 atoms, 5×5×5 k-mesh): 60 s on 16 vCPUs (AMD EPYC).", "Our DFT code, DD-RSH-CAM's screened stand-in single point with band energies (8 atoms, 5×5×5 k-mesh, bands at 2 k-points): 88 s on 16 vCPUs (AMD EPYC).", "Our DFT code, r²SCAN single point (8 atoms, 75 k-points): 5 s on 4 vCPUs (AMD EPYC).", "Our DFT code, HSE06 single point with band energies (8 atoms, 5×5×5 k-mesh, bands at 2 k-points): 59 s on 16 vCPUs (AMD EPYC).", "Our DFT code, r²SCAN single point with band energies (8 atoms, 128 k-points, bands at 4 k-points): 10 s on 4 vCPUs (AMD EPYC).", "Our DFT code, r²SCAN DFPT Γ-point phonons, permittivity and Born charges with their ground state (8 atoms, 128 k-points, 432-point k-mesh for the density and further k-points of its own for the field's response): 75 s on 16 vCPUs (AMD EPYC).", "pydefect, finite-size charge corrections, 13 runs: 2 to 3 s each on 4 vCPUs, summing to 27 s.", "Our DFT code, DD-RSH-CAM single point of the perfect supercell for the step to the valence-band top (48 atoms, 1 k-point): 9 s on 16 vCPUs (Intel Xeon).", "Our DFT code, DD-RSH-CAM single point with band edges for the step to the valence-band top (8 atoms, 125 k-points): 9 s on 16 vCPUs (Intel Xeon).", "Its runs, timed or not, include those on the perfect crystal, and the semilocal search for the defect's structures."]}}